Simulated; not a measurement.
{"property": "XPS core-level shifts at a defect", "host": "silicon", "formula": "Si", "space_group": "Fd-3m", "defect": "an interstitial Sc", "symbol": "Sc_i(+3)", "charge": 3, "series": ["Core-level shifts of the host's atoms around an interstitial guest in silicon"], "method": "Every value is calculated by DFT, and not measured, in the plane-wave PAW program VASP 6.6.1. The cell has 216 sites, on a lattice from r²SCAN in our DFT code, with one mean-value k-point, a cutoff of 320 eV and the PAW files Sc_sv and Si_GW. The start is the lowest state of this charge in an earlier search of many sites, shapes and spins, in r²SCAN and HSE06. Its relaxation is in the meta-GGA r²SCAN, as a closed shell. That state's bonds, charges and core levels are used to choose at most three atoms, within 5.5 Å of the defect. On that structure, r²SCAN, the screened hybrid HSE06 and the GGA PBEsol give each one's binding energy as the difference of two total energies (ΔSCF), without and with a whole core hole. Its electron leaves the cell, the valence electrons relax, and the atoms and the other core electrons are held. The hole has no spin, and there is no spin–orbit coupling. Such an energy holds a constant of the PAW file, so only its shift is given, from a reference in the same supercell. Our own code aligns each cell with the perfect one by its far atoms' core levels, and takes out the potential of a charged defect's images, as Kumagai and Oba's point charges (Phys. Rev. B 89, 195205) in the crystal's calculated static permittivity. The warm-ups start from neutral atoms' density, which in a charged cell draws a harmless warning from VASP's mixer (BRMIX).", "definitions": "A positive shift is to a higher binding energy. It's that between two peaks of one sample, with one Fermi level, in the limit of few defects. A defect that moves the Fermi level also moves all the peaks together, which isn't counted. A charged defect's own potential is counted, with no screening by free carriers or by a nearby defect of the other sign. The initial-state part is from the Kohn–Sham core level in the ground state, and the screening part is the rest, which is negative where the electrons screen the hole better than at the reference. The final state is the one that an SCF with a closed shell reached, and there are no satellites, widths or intensities. Few atoms lie beside a dilute defect, so a shift doesn't show that its peak could be seen. A small v is a vacancy.", "lab_check": "This method missed its lab check, whose mark was a mean miss of 25%. On 36 shifts of a host's atom with one or two known bonds changed, r²SCAN's mean miss was 0.63 eV, or 56% of the measured shifts' mean size (59% in HSE06 and 52% in PBEsol). Of the 34 that were measured at 0.3 eV or more, it gave 33 the right sign and 1 almost no shift, but it gave the smaller shift of Si–H in silicon the wrong sign. All are lines of O, C, Si, Ge or As, so no metal's line was checked, and none was measured at a lone defect in a bulk crystal. They are of the same bond at a surface, at an interface or in a film, where its strain, screening and charge differ. Our shift was too large in 13 of the 14 where our defect was charged (mostly O–H), and too small in 15 of the 22 where it was neutral. On 6 shifts between two forms of a guest, mostly in heavily doped or implanted samples, r²SCAN's mean miss was 2.55 eV (89%), with every sign right. Most of that miss is from two shifts in SiO₂ between forms of opposite charge, which it made about 2.5 times too large.", "known_error": "In our tests in r²SCAN, a cell about twice as large moved 35 shifts at 16 charged defects by a mean 0.02 eV (1.5% of their mean size) and at most 0.08, and 12 shifts at 6 neutral ones by a mean 0.04 eV (6%) and at most 0.15, at a deep defect in silicon. A cutoff of 600 eV with harder PAW files for the light elements moved 20 shifts by a mean 0.01 eV (0.7%). Like atoms' core levels in the perfect cells differ by up to 0.04 eV, and mostly by under 0.01, so a shift of under 0.1 eV means little. Searching 47 defects again, with three times the random moves, found a state that was over 0.1 eV lower at 5 of their 154 stable charges (3%), all in oxides.", "notes": ["With one k-point, atoms that should be alike beside a deep defect in silicon can differ in their places and shifts, and the most shifted of them is the one given. ", "In our tests on a few gas molecules, the frozen core of this PAW file for Si made Si 2p shifts about 10% larger than all-electron ΔSCF's in PySCF with bonds to F or Cl, and about 20% with bonds to O."], "lines": [{"line": "Sc 2p", "atom": "Sc1", "which": "the defect's own Sc", "neighbours_in_r²SCAN": "10 Si at 2.53 to 2.81 Å", "against": "the line of Sc_Si(-1) in the same crystal", "no_value": {"r²SCAN": "With the core hole, the far atoms feel about half of the usual charge or less, by a rough test of ours. So unless a filled defect level is only polarised, the valence band may have given the defect much of an electron, leaving a hole spread over the cell, whose energy this cell can't give."}}, {"line": "Si 2p", "atom": "Si5", "which": "the Si whose bonds the defect changes most, or one of several such, which is on or near a site of its own, 2.5 Å from the nearest part of the defect", "neighbours_in_r²SCAN": "4 Si at 2.33 to 2.47 Å and 1 Sc at 2.54 Å", "against": "the line of Si in the perfect crystal", "note": "With the hole the lowest empty level lies only 0.17 eV in PBEsol above the highest filled one, at this k-point. So some charge may have fallen towards that hole, or another final state may lie close by, and this shift is less sure.", "shift_eV": {"r²SCAN": 1.43, "HSE06": 1.5, "PBEsol": 1.33}, "agreement_between_methods": "The three methods agree on the sign. They span 0.17 eV, or 12% of their mean size.", "parts_in_r²SCAN_eV": {"initial_state": 1.53, "screening": -0.1}, "alignment_and_images_included_in_r²SCAN_eV": 0.66, "reference_sites_in_r²SCAN": [{"neighbours": "4 Si at 2.36 Å"}]}], "structure_in_r²SCAN": {"shape": "One Sc lies between the sites, with 10 Si at 2.53 to 2.81 Å.", "largest_force_eV_per_Å": 0.02, "triplet_above_the_closed_shell_at_this_structure_and_k_point_eV": 0.58, "nearest_and_most_shifted_atoms": {"columns": "atom, x, y and z (Å from the defect's middle), and initial-state shift (eV; Sc 2p and Si 2p) from its own site in the perfect crystal, or for one of the defect's own atoms from its reference", "rows": ["Sc1 0.000 0.000 0.000 +1.81", "Si2 -1.459 1.464 1.460 +1.53", "Si3 -1.459 -1.460 -1.464 +1.53", "Si4 1.464 -1.459 1.459 +1.53", "Si5 1.466 1.466 -1.466 +1.53", "Si6 -2.806 0.000 0.000 +1.28", "Si7 0.000 0.000 2.807 +1.28", "Si8 0.001 -2.806 0.000 +1.28", "Si9 0.003 2.808 -0.002 +1.28", "Si10 0.003 0.002 -2.808 +1.28", "Si11 2.808 0.003 -0.002 +1.28", "Si12 -4.108 1.384 -1.384 +0.77", "Si13 1.385 -4.108 -1.384 +0.77", "Si14 1.384 1.384 4.108 +0.77", "Si15 -1.384 -4.109 1.384 +0.77", "Si16 -4.109 -1.384 1.384 +0.77"]}, "references": {"Sc_Si(-1)": "One Sc lies on a 4-fold site of Si, with 4 Si at 2.59 to 2.60 Å."}, "primitive_cell_Å": ["0.0000 2.7221 -2.7221", "-2.7221 -2.7221 0.0000", "0.0000 2.7221 2.7221"], "supercell_matrix": [[-3, -6, -3], [-3, 0, 3], [-3, 0, -3]], "nearest_image_Å": 16.3}, "run_times": ["r²SCAN relaxation in VASP, with core levels and a triplet's single point, 2 runs (216 to 217 atoms): 1,014 to 1,060 s each on 16 vCPUs (AMD EPYC).", "r²SCAN relaxation of the perfect cell in VASP, with core levels and Bader charges (216 atoms): 466 s on 16 vCPUs (AMD EPYC).", "r²SCAN single point in VASP, and its Bader charges in critic2 (216 atoms): 447 s on 16 vCPUs (Intel Xeon).", "r²SCAN single points without a core hole and with each, in VASP, from a semilocal warm-up, 3 runs (216 to 217 atoms): 488 to 2,243 s each on 16 vCPUs (AMD EPYC, Intel Xeon).", "HSE06 single point without a core hole, in VASP, from a semilocal warm-up, 2 runs (216 to 217 atoms): 943 to 1,251 s each on 16 vCPUs (AMD EPYC).", "HSE06 single point with a core hole, in VASP, from a semilocal warm-up, 2 runs (216 to 217 atoms): 870 to 1,066 s each on 16 vCPUs (AMD EPYC).", "PBEsol single points without a core hole and with each, in VASP, from a semilocal warm-up, 2 runs (216 to 217 atoms): 297 to 1,025 s each on 16 vCPUs (AMD EPYC, Intel Xeon).", "PBEsol single point without a core hole, in VASP, from a semilocal warm-up (216 atoms): 156 s on 16 vCPUs (AMD EPYC)."]}